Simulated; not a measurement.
{"title": "Condensation, on β-Si₃N₄(0001) with 6.0 NH₂ and 6.0 NH per nm²: first GaMe₃ binds at N–H and loses Me as CH₄; then NH₃ replaces the grafted group's Me with NH₂, releasing CH₄ (twice); and in this step the grafted group loses NH₂ as NH₃ to another N–H", "sort": "condensation", "process": "Steps of this sort occur in a film's cross-linking during atomic layer deposition. These molecules and this surface are one of many combinations that were calculated for comparison, and need not be a working process.", "equation": "N–H* + N–Ga(NH₂)₂* → (N)₂Ga(NH₂)* + NH₃", "notation": "A star marks what is bound to the surface. The atoms before a grafted atom count the surface's hydrogens that its ligands have taken, and it may be bonded to more. Me is methyl.", "surface": "β-Si₃N₄(0001) with 6.0 NH₂ and 6.0 NH per nm², carrying the product of N–H* + GaMe₃ → N–GaMe₂* + CH₄, and then of N–GaMe₂* + NH₃ → N–GaMe(NH₂)* + CH₄, and then of N–GaMe(NH₂)* + NH₃ → N–Ga(NH₂)₂* + CH₄. Its Ga atom is bonded to one N and one NH₂ of the face's own", "molecules": ["GaMe₃, trimethylgallium (TMGa)", "NH₃, ammonia"], "series": [{"series": "on several surfaces: first GaMe₃ binds at X–H and loses Me as CH₄; then NH₃ replaces the grafted group's Me with NH₂, releasing CH₄ (twice); and in this step the grafted group loses NH₂ as NH₃ to another X–H", "what_changes": "the surface", "here": "β-Si₃N₄(0001) with 6.0 NH₂ and 6.0 NH per nm²"}, {"series": "on β-Si₃N₄(0001) with 6.0 NH₂ and 6.0 NH per nm²: first MMe₃ binds at N–H and loses Me as CH₄; then NH₃ replaces the grafted group's Me with NH₂, releasing CH₄ (twice); and in this step the grafted group loses NH₂ as NH₃ to another N–H", "what_changes": "the central atom M", "here": "Ga"}], "method": {"slab": "The slab was cut from the bulk crystal, with five atomic planes. Its lowest layers are held at the bulk's places, and their cut bonds are capped with H. Its top was annealed with the learned potential PET-MAD-S 1.6, and r²SCAN+rVV10 then chose among several forms. The cell has r²SCAN+rVV10's own lattice constants. The crystal's own narrow channels run straight through the slab, to its held back. For this record DFT relaxed all but the 60 held atoms of the slab's 165 (GaSi₄₅N₇₁H₄₈), in a periodic cell of 13.16 by 13.16 Å at 120° (1.50 nm²) that is 25 Å high. Any DFT that went into making the slab beforehand, as for its lattice constants, was done in our DFT code, another plane-wave PAW code.", "dft": "Plane-wave PAW DFT in VASP 6.6.1, with a cutoff of 500 eV, the Γ point alone, Gaussian smearing of 0.01 eV and a dipole correction. Each gas is one molecule in a box, at the same cutoff. The PAW datasets are VASP's Ga_d, H_GW, N_GW_new and Si, whose projectors are applied in real space on slabs. Structures were converged on r²SCAN+rVV10's own forces, to 0.03 eV/Å unless a doubt says otherwise, by our optimiser, in which a learned potential only chooses the next point. Each energy is then a single point from a fresh start, with its total moment held at a whole number. Where a closed shell on a slab had orbitals that polarise easily, or a narrow gap, a start with opposed moments was tried too, and a triplet if that won, if the gap was narrow or, in r²SCAN+rVV10, if one atom had filled and empty levels close together. A molecule with a small gap was tried at other total moments. Other methods began from r²SCAN+rVV10's moments, and on a slab kept an open shell's total. The lowest state is given, and that search can miss a lower one. The values in HSE06-D3(BJ), rev-vdW-DF2 and RPBE are such single points on r²SCAN+rVV10's structures, and not those methods' own minima or saddles. RPBE has no dispersion term, so can put a state that dispersion binds, as it does a large adsorbed molecule, far too high. Short launches in RPBE start each run, seed its spins, and print the charges of r²SCAN+rVV10's orbitals, which they then hold still. Their energies and forces, of which VASP can warn, aren't used.", "search": "Paths were searched with the potential PET-MAD (PET-MAD-S 1.6, learned from r²SCAN without spin), with D3(BJ) added. From 12 choices of reacting atoms it relaxed 194 poses with the bonds half made, tried to climb from 32 of them to saddles, and drove the bonds from 20 other starts, and found 39 paths, repeats included. The choices were of these sorts: at an NH₂ bonded to one Ga and one Si, with that group's own hydrogen; at an NH₂ bonded to one Si, with that group's own hydrogen; at an NH bonded to two Si, with that group's own hydrogen; at an NH₂ bonded to one Ga and one Si, with the proton of a neighbour, an NH bonded to two Si; at an NH bonded to two Si, with the proton of a neighbour, an NH₂ bonded to one Si. A second learned potential made 169 further searches for saddles. 7 of the lowest paths were then tried in DFT. The record gives one that runs downhill from the gas if there is one, and otherwise the lowest, preferring those without side reactions. Each saddle has a negative curvature in DFT, and was followed down on both sides. A lower path, or another reaction altogether, may exist.", "clusters": "A value “on a cluster” is the slab's in HSE06-D3(BJ), plus the named method's less HSE06-D3(BJ)'s on H17GaN6Si3, which is cut from each structure around the reacting atoms, with H on its 10 cut bonds. A gas is its own cluster. Those runs are PySCF's, all-electron and scalar-relativistic (X2C), with density fitting and no counterpoise correction. The functionals are in x2c-TZVPPall with added diffuse functions, and the VV10 and rVV10 terms are evaluated on densities that were converged without them. CCSD(T) is on restricted Hartree–Fock orbitals in x2c-TZVPPall, with a frozen core, and without the empty natural orbitals that MP2 and HSE06 hardly fill. MP2 adds those orbitals and the step to x2c-QZVPPall with diffuse functions, without extrapolating. Whatever the cluster leaves out, such as most of a molecule's binding by dispersion, stays the hybrid's. As a test of the cut, the change from r²SCAN+rVV10 to HSE06-D3(BJ) in the reaction energy differs by 0.02 eV between cluster and slab, or 2% of that value. In six other cases, ωB97M-V's values on a cluster lay a mean 0.07 eV (6%) from its values on the whole slab in our DFT code, mostly binding more, and 0.19 eV (25%) for one adsorption.", "zero_point_terms": "They are harmonic, from the vibrations of 16 atoms at and around the reacting bonds, with all the others held. Each is for r²SCAN+rVV10's own states, and needn't suit a method whose value is between others. DFT's are from central differences of 0.03 Å, which soften the turning of an X–H, so that a free H₂'s or HF's reads up to about 200i cm⁻¹. "}, "known_errors": ["This sort of step hasn't been checked against measurements. Where 17 of our saddles' energies from the gas were set against experiments, mostly for small molecules on silicon and metals, r²SCAN+rVV10 was off by 0.38 eV on average (70% of their mean size), and too low in 16. On the same structures the error was 0.30 eV (55%) in rev-vdW-DF2, 0.28 eV (51%) in RPBE. These checks, and any counts of repeated searches, are from calculations in our DFT code, another code. On our DFT code's structures for 81 cases, VASP's barriers and energies differed from that code's by a mean 0.016 eV in r²SCAN+rVV10 (1.4% of their mean size), by 0.009 eV or less in HSE06-D3(BJ) and RPBE (under 1%), and by 0.031 eV in rev-vdW-DF2 (3%). In the 38 quickest of 64 cases that were repeated whole, r²SCAN+rVV10's values differed by a median 0.013 eV (1%). But three of those searches ended with another path or site, and had values up to fourfold, or 1.5 eV, apart.", "In 97 random steps of this kind, searched with one potential, a second search with twice the tries found a path more than 0.1 eV lower, or one with no barrier, in 16, where barriers averaged 0.9 eV. Three slower ones hadn't ended, and neither search can find a mechanism that wasn't among its routes.", "In our DFT code, a finer k-mesh moved barriers and reaction energies by under 0.01 eV on average (under 1%), and by 0.17 eV at most.", "Energies are electronic ones, extrapolated to no smearing, with no zero-point, thermal or entropy terms and no spin–orbit coupling. They hold for this slab and coverage, and the slab's size wasn't varied for this case."], "doubts": ["Some of these results are doubtful; see the notes after them."], "reacting_bonds": {"site_and_mechanism": "at an NH₂ bonded to one Ga and one Si, with the proton of a neighbour, an NH bonded to two Si", "bonds_to_form": ["H127–N158"], "bonds_to_break": ["N104–H127"], "pairs_that_the_search_drew_together": ["H138–N104"], "bonds_free_to_break_or_stay": ["Ga157–N158", "N133–H138"]}, "outcome": "One saddle was found on the path. The path's largest rise is from the surface before the step to the products apart.", "values": [{"quantity": "barrier, for a part of the step", "definition": "The energy of the saddle less that of the surface before the step. The path itself starts 0.12 eV above the latter, and no barrier between those two was calculated.", "eV": {"r²SCAN+rVV10": 0.69, "CCSD(T) on a cluster": 0.81, "HSE06-D3(BJ)": 0.7, "rev-vdW-DF2": 0.65, "RPBE": 0.68, "ωB97M-V on a cluster": 0.81}, "agreement": "The slab's 3 methods with dispersion span 0.05 eV, or 7% of r²SCAN+rVV10's value.", "zero_point_term_to_add_eV": {"r²SCAN+rVV10": -0.03}}, {"quantity": "reverse barrier, for a part of the step", "definition": "The energy of the saddle less that of the path's end.", "eV": {"r²SCAN+rVV10": 0.55, "CCSD(T) on a cluster": 0.66, "HSE06-D3(BJ)": 0.58, "rev-vdW-DF2": 0.53, "RPBE": 0.61, "ωB97M-V on a cluster": 0.65}, "agreement": "The slab's 3 methods with dispersion span 0.05 eV, or 9% of r²SCAN+rVV10's value.", "zero_point_term_to_add_eV": {"r²SCAN+rVV10": 0.0}}, {"quantity": "largest rise", "definition": "Each method's own largest rise from one state to a later one, between the reactants and the products, among the states that it calculated. In r²SCAN+rVV10 it's from the surface before the step to the products apart.", "eV": {"r²SCAN+rVV10": 1.02, "CCSD(T) on a cluster": 1.0, "HSE06-D3(BJ)": 0.98, "rev-vdW-DF2": 0.88, "RPBE": 0.68, "ωB97M-V on a cluster": 0.98}, "agreement": "The slab's 3 methods with dispersion span 0.14 eV, or 14% of r²SCAN+rVV10's value.", "zero_point_term_to_add_eV": {"r²SCAN+rVV10": -0.11}}, {"quantity": "reaction energy", "definition": "The energy of the products apart less that of the surface before the step. It's negative where the step releases energy. The surface after was relaxed from this path's end, and may not be in its lowest form.", "eV": {"r²SCAN+rVV10": 1.02, "CCSD(T) on a cluster": 1.0, "HSE06-D3(BJ)": 0.98, "rev-vdW-DF2": 0.88, "RPBE": 0.31, "ωB97M-V on a cluster": 0.98}, "agreement": "The slab's 3 methods with dispersion agree on the sign, and span 0.14 eV, or 14% of r²SCAN+rVV10's value. RPBE, without dispersion, has the same sign as r²SCAN+rVV10.", "zero_point_term_to_add_eV": {"r²SCAN+rVV10": -0.11}}, {"quantity": "reaction energy to the lowest product found", "definition": "The same equation's energy, to the lowest product of a separate search over sites and conformers, which a learned potential proposed and DFT relaxed. No path to that product was calculated. This case's series take this value. Its route or site, before it relaxed: at an NH₂ bonded to one Si, with that group's own hydrogen. In it N151 is bonded to H154, Si93 and Ga157; Ga157 is bonded to N151, N162, N101 and N141.", "eV": {"r²SCAN+rVV10": 0.49, "HSE06-D3(BJ)": 0.43, "rev-vdW-DF2": 0.36, "RPBE": -0.37}, "agreement": "The slab's 3 methods with dispersion agree on the sign, and span 0.13 eV, or 27% of r²SCAN+rVV10's value. RPBE, without dispersion, has the opposite sign to r²SCAN+rVV10."}, {"quantity": "reaction energy before anything leaves", "definition": "The energy of the path's end less that of the surface before the step.", "eV": {"r²SCAN+rVV10": 0.14, "CCSD(T) on a cluster": 0.15, "HSE06-D3(BJ)": 0.12, "rev-vdW-DF2": 0.11, "RPBE": 0.08, "ωB97M-V on a cluster": 0.15}, "agreement": "The slab's 3 methods with dispersion agree on the sign, and span 0.03 eV, or 21% of r²SCAN+rVV10's value. RPBE, without dispersion, has the same sign as r²SCAN+rVV10.", "zero_point_term_to_add_eV": {"r²SCAN+rVV10": -0.03}}, {"quantity": "desorption energy of what leaves", "definition": "The energy of the products apart less that of the path's end. It includes the surface's relaxation afterwards, and no barrier to it was searched for.", "eV": {"r²SCAN+rVV10": 0.88, "CCSD(T) on a cluster": 0.86, "HSE06-D3(BJ)": 0.86, "rev-vdW-DF2": 0.77, "RPBE": 0.23, "ωB97M-V on a cluster": 0.83}, "agreement": "The slab's 3 methods with dispersion agree on the sign, and span 0.11 eV, or 12% of r²SCAN+rVV10's value. RPBE, without dispersion, has the same sign as r²SCAN+rVV10.", "zero_point_term_to_add_eV": {"r²SCAN+rVV10": -0.08}}], "notes": ["Where two minima follow each other on the path, the saddle between them wasn't located. They can differ in conformation or in bonding.", "No rate is given, since the barrier or the vibrations that were calculated don't support one.", "HSE06-D3(BJ)'s exact exchange is on VASP's coarser grid (PRECFOCK = Fast). "], "states": {"about": "All of these are r²SCAN+rVV10's, unless a key names another method. An atom's number is its place in the cell, and a bonded neighbour is any atom within about 1.3 times the sum of the covalent radii, which at a saddle can be a mere contact. Energies count from the surface before the step, with any arriving gas far away. An imaginary wavenumber is from DFT's curvature along a direction that the optimiser's model gave, so its size is roughly a lower limit. Stiff vibrations are the harmonic ones above 1300 cm⁻¹, of the atoms around the reacting bonds alone. A slab's gap and edges are those of the whole thin slab at its k-points, surface states and underside included, so they aren't the material's own. Where a molecule has no bound empty level, its LUMO is a state of its box. The dipole is the whole cell's, and is positive where its positive end is on top. Bader's charges are from VASP's smooth valence density, in basins that critic2 found, and in tests lay up to 0.23 e from those of our DFT code (about 6% of Si's, and 10% of H's). ", "in_order": [{"state": "the surface before the step", "is": "a minimum", "energy_eV": 0.0, "lengths_Å": {"H127–N158": 2.69, "N104–H127": 1.02, "H138–N104": 2.06, "Ga157–N158": 1.88, "N133–H138": 1.02}, "bonded_neighbours_Å": {"N104": "H127 1.02, Si68 1.72, Si91 1.72", "H127": "N104 1.02", "N133": "H163 1.02, H138 1.02, Si86 1.78, Ga157 2.06", "H138": "N133 1.02", "Ga157": "N158 1.88, N162 1.91, N101 1.92, N133 2.06", "N158": "H160 1.02, H161 1.02, Ga157 1.88"}, "bader_charges_e": {"N104": -2.01, "H127": 0.46, "N133": -1.63, "H138": 0.5, "Ga157": 1.67, "N158": -1.45}, "gap_eV": {"r²SCAN+rVV10": 3.76, "HSE06-D3(BJ)": 4.24}, "band_edges_from_the_vacuum_eV": {"r²SCAN+rVV10": {"highest_filled": -4.48, "lowest_empty": -0.73}, "HSE06-D3(BJ)": {"highest_filled": -5.1, "lowest_empty": -0.86}}, "dipole_e_Å": 0.55}, {"state": "the path's start", "is": "a minimum", "energy_eV": 0.12, "lengths_Å": {"H127–N158": 2.54, "N104–H127": 1.02, "H138–N104": 2.21, "Ga157–N158": 1.87, "N133–H138": 1.02}}, {"state": "intermediate 1", "is": "a minimum", "energy_eV": 0.6, "lengths_Å": {"H127–N158": 1.12, "N104–H127": 1.56, "H138–N104": 2.04, "Ga157–N158": 1.95, "N133–H138": 1.03}}, {"state": "the saddle", "is": "a saddle", "energy_eV": 0.69, "lengths_Å": {"H127–N158": 1.04, "N104–H127": 2.18, "H138–N104": 1.62, "Ga157–N158": 1.98, "N133–H138": 1.1}, "angles_deg": {"N104–H127–N158": 139, "Ga157–N158–H127": 113}, "bonded_neighbours_Å": {"N104": "Si91 1.66, Si68 1.67", "H127": "N158 1.04", "N133": "H163 1.02, H138 1.10, Si86 1.77, Ga157 2.01", "H138": "N133 1.10", "Ga157": "N162 1.88, N101 1.89, N158 1.98, N133 2.01", "N158": "H161 1.01, H160 1.02, H127 1.04, Ga157 1.98"}, "bader_charges_e": {"N104": -2.21, "H127": 0.55, "N133": -1.68, "H138": 0.53, "Ga157": 1.7, "N158": -1.33}, "gap_eV": {"r²SCAN+rVV10": 3.18, "HSE06-D3(BJ)": 3.62}, "dipole_e_Å": 1.0}, {"state": "the path's end", "is": "a minimum", "energy_eV": 0.14, "lengths_Å": {"H127–N158": 1.05, "N104–H127": 2.91, "H138–N104": 1.03, "Ga157–N158": 2.01, "N133–H138": 1.83}, "bonded_neighbours_Å": {"N104": "H138 1.03, Si91 1.69, Si68 1.70", "H127": "N158 1.05", "N133": "H163 1.02, Si86 1.72, Ga157 1.89", "H138": "N104 1.03", "Ga157": "N133 1.89, N162 1.90, N101 1.93, N158 2.01", "N158": "H160 1.02, H161 1.02, H127 1.05, Ga157 2.01"}, "bader_charges_e": {"N104": -2.09, "H127": 0.54, "N133": -1.74, "H138": 0.51, "Ga157": 1.68, "N158": -1.38}, "gap_eV": {"r²SCAN+rVV10": 3.39, "HSE06-D3(BJ)": 3.87}, "dipole_e_Å": 0.9}, {"state": "the surface after the step", "is": "a minimum", "lengths_Å": {"H138–N104": 1.02, "N133–H138": 2.86}, "stiff_vibrations_per_cm": [1513, 3391, 3503, 3521, 3625], "bonded_neighbours_Å": {"N104": "H138 1.02, Si91 1.71, Si68 1.71", "N133": "H163 1.01, Si86 1.70, Ga157 1.86", "H138": "N104 1.02", "Ga157": "N162 1.82, N133 1.86, N101 1.89"}, "bader_charges_e": {"N104": -2.02, "N133": -1.76, "H138": 0.45, "Ga157": 1.6}, "gap_eV": {"r²SCAN+rVV10": 3.72, "HSE06-D3(BJ)": 4.24}, "band_edges_from_the_vacuum_eV": {"r²SCAN+rVV10": {"highest_filled": -4.55, "lowest_empty": -0.83}, "HSE06-D3(BJ)": {"highest_filled": -5.16, "lowest_empty": -0.92}}, "dipole_e_Å": 0.5}, {"state": "the leaving gas", "is": "a molecule of NH₃", "lengths_Å": {"H127–N158": 1.01}, "stiff_vibrations_per_cm": [1662, 1665, 3449, 3570, 3574], "bonded_neighbours_Å": {"H127": "N158 1.01", "N158": "H160 1.01, H161 1.01, H127 1.01"}, "bader_charges_e": {"H127": 0.41, "N158": -1.23}, "homo_lumo_gap_eV": {"r²SCAN+rVV10": 6.21, "HSE06-D3(BJ)": 6.75}}]}, "structures": {"about": "Positions in Å of the reacting groups and the atoms that hold them, with the vacuum along +z. The slab is periodic in its plane, so two bonded atoms may be printed a cell apart. The minima and saddles are r²SCAN+rVV10's.", "the path's start": "Si68 2.67 7.40 11.55; Si86 1.55 9.85 12.97; Si91 1.15 5.16 13.02; N101 4.55 10.04 13.02; N104 2.17 6.53 12.95; H127 2.93 6.48 13.63; N133 2.10 9.02 14.43; H138 1.80 8.05 14.51; Ga157 4.21 9.13 14.70; N158 4.32 7.46 15.52; H160 5.17 7.41 16.07; H161 4.28 6.59 14.99; N162 4.20 10.33 16.18; H163 1.80 9.53 15.26", "the saddle": "Si68 2.65 7.36 11.61; Si86 1.52 9.86 12.94; Si91 1.20 5.25 13.04; N101 4.55 10.05 13.01; N104 2.19 6.59 13.01; H127 3.83 6.68 14.45; N133 2.04 8.89 14.33; H138 1.94 7.85 14.00; Ga157 3.99 9.23 14.62; N158 4.21 7.34 15.15; H160 3.67 7.17 15.99; H161 5.17 7.05 15.34; N162 4.16 10.15 16.25; H163 1.49 9.09 15.17", "the path's end": "Si68 2.66 7.40 11.56; Si86 1.52 9.82 13.01; Si91 1.15 5.18 13.01; N101 4.55 10.03 13.06; N104 2.14 6.54 12.93; H127 4.35 6.55 14.82; N133 2.00 8.91 14.39; H138 2.04 7.21 13.71; Ga157 3.84 9.24 14.67; N158 4.54 7.46 15.31; H160 4.21 7.36 16.27; H161 5.55 7.63 15.34; N162 4.11 10.28 16.24; H163 1.43 9.12 15.20"}, "notes_on_the_results": {"doubts": ["N104–H127 parted between the path's start and intermediate 1, where no saddle was located, so the saddles given are those of other parts of the step.", "Intermediate 1 lies 0.48 eV above the path's start. No path up to it was converged, so a higher saddle may lie there.", "This path's product lies 0.5 eV above the lowest that was found in r²SCAN+rVV10, so the rise to it is this path's alone, and the step's may be far lower."]}, "run_times": ["search for the lowest product with the learned potential PET-MAD and D3(BJ), 4 runs (165 to 172 atoms): 558 to 1,481 s each on 16 vCPUs (AMD EPYC, Intel Xeon).", "first guesses at the step's saddles with the learned potential PET-MAD and D3(BJ), 4 runs (165 to 172 atoms): 449 to 1,197 s each on 16 vCPUs (AMD EPYC, Intel Xeon).", "relaxations with a learned potential, and not DFT, 4 runs (161 to 167 atoms): 17 to 54 s each on one shared H100.", "checks of the proposed structures with the learned potential PET-MAD and D3(BJ), 5 runs (165 to 172 atoms): 46 to 292 s each on 8 vCPUs (AMD EPYC, Intel Xeon).", "search for the step's paths with the learned potential PET-MAD and D3(BJ) (165 atoms): 6,007 s on 16 vCPUs (AMD EPYC).", "searches for saddles and their ends with a learned potential, and not DFT, 3 runs (165 atoms): 23 to 180 s each on one shared H100.", "single points of a molecule or a capped cluster in HSE06-D3(BJ), ωB97M-V, r²SCAN+rVV10, in a triple-zeta basis, in PySCF, 3 runs (27 atoms): 193 to 194 s each on 16 vCPUs (AMD EPYC, Intel Xeon).", "CCSD(T) of a molecule or a capped cluster in a triple-zeta basis, with MP2 in a quadruple-zeta one, in PySCF, 4 runs (23 to 27 atoms): 2,055 to 3,562 s each on 16 vCPUs (AMD EPYC).", "single points of a molecule or a capped cluster in HSE06-D3(BJ), ωB97M-V, r²SCAN+rVV10, in a triple-zeta basis, in PySCF, 2 runs (4 to 23 atoms): 8 to 170 s each on 8 vCPUs (Intel Xeon).", "CCSD(T) of a molecule or a capped cluster in a triple-zeta basis, with MP2 in a quadruple-zeta one, in PySCF (4 atoms): 6 s on 8 vCPUs (Intel Xeon)."]}